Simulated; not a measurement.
{"formula": "SrMgZn2F8", "space_group": "Cmmm", "property": "large polarons", "method": {"name": "r²SCAN, by Fröhlich's model and Feynman's solution of it, from the band masses, the Born charges and the vibrations at Γ", "program": "dft", "known_error": "In our tests on six simple semiconductors and halides, the electrons' coupling lay within 20% of the value that follows from measurements in five (listed by Devreese, arXiv:cond-mat/0004497) and was half of it in CuCl (whose measured phonon we took from memory), and holes, edges of d or f bands and compounds of Pb, Bi or Po weren't tested."}, "notes": ["The remaining notes are on the crystal's structure and ground state.", "The gap of a halide in r²SCAN is typically 25 to 35% too narrow, by our tests."], "caution": "Some of these results are doubtful; see the notes after them.", "structure": {"cell": {"a": 6.693, "b": 7.032, "c": 6.646}, "sites": [["Sr", "2a", 0, 0, 0], ["Mg", "2d", 0, 0, 0.5], ["Zn", "4l", 0, 0.5, 0.2671], ["F", "4i", 0, 0.3315, 0], ["F", "4j", 0, 0.2967, 0.5], ["F", "8o", 0.2068, 0, 0.2885]], "relaxed_in": "r²SCAN", "starting_structure": "a calculated one from the Alexandria database"}, "values": {"electron_frohlich_coupling": null, "electron_polaron_binding_meV": null, "electron_polaron_mass_m_e": null, "hole_frohlich_coupling": null, "hole_polaron_binding_meV": null, "hole_polaron_mass_m_e": null, "mean_longitudinal_polar_phonon_meV": null}, "ground_state": {"method": "r²SCAN", "program": "dft", "energy_above_hull_meV_per_atom": 78, "magnetic_order": "none"}, "notes_on_the_results": {"notes": ["A vibration at Γ is imaginary, at 36i cm⁻¹, so the crystal would distort. That vibration's kinetic energy is 51% Sr and 45% F. The model can't be solved with that vibration. ε∞, which doesn't depend on the vibrations, is 2.19."]}, "run_times": {"this_property": ["r²SCAN DFPT Γ-point phonons, permittivity and Born charges with their ground state (12 atoms, 72 k-points, further k-points of its own for the field's response): 50 s on 16 vCPUs (Intel Xeon).", "r²SCAN single point with band energies, 4 runs (12 atoms, 72 k-points): from 10 s (bands at 7 k-points) to 25 s (bands at 91 k-points) on 4 vCPUs (Intel Xeon), summing to 70 s.", "Together these used 18 vCPU-minutes."]}}